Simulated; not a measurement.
{"series": "A molecule breaks one of a surface atom's bonds (the etchant: HF; the surface: α-cristobalite SiO₂(101) with 4.9 single silanols per nm²; the site: 1; the bond: to SH; the atom's end groups: (SH); the atom's bonds to the solid: 3)", "what_changes": "the proton's relay", "about": "These values are gathered from the members' own records, and the series may have further members that aren't given here. A pair of members is compared in the methods that have both. The methods disagree on it if two put it in opposite orders, each by more than any stated margin, and it's otherwise too close to tell if one is within that margin. Signs are counted likewise. A percentage is null where the mean size is within the margin. Agreement between methods doesn't show that they're right.", "quantities": [{"quantity": "the barrier from the lowest earlier minimum on the surface to the saddle, in eV", "methods_and_checks": ["Plane-wave PAW DFT on slabs in VASP 6.6.1, with no zero-point terms. A learned potential proposed the structures, r²SCAN+rVV10 converged them, and any other method is a single point on those. Where 17 saddles from the same search were set against experiments, mostly for small molecules on silicon and metals, r²SCAN+rVV10's energy from the gas was off by 0.38 eV on average (70% of their mean size), and too low in 16. Against seven measured activation energies of eliminations from silanes, halodisilanes and germanes in the gas, r²SCAN+rVV10 with zero-point terms was off by 0.18 eV on average (8%), and missed our mark on the changes between like reactions (0.28 eV off, or about 100% of their mean size). On those molecules ωB97M-V (7%) and CCSD(T) (5%) met our marks. The highest step of one atom's removal didn't predict the measured activation energies of eight whole etches of Si and SiO₂, and missed our mark. Three of those, all by halogens or their atoms, had a stage for which no path to a stable product was found, and the other five were off by 0.8 eV on average (about 80%). These checks, and any counts of repeated searches, are from calculations in our DFT code, another code. The quickest 26 of 28 steps that were searched afresh in both codes had the same sort of outcome, though in one a search found only a part of the path. Their r²SCAN+rVV10 barriers and other energies differed by a mean 0.018 eV (under 2%), and by at most 0.05 eV but for two reaction energies (0.13 and 0.28 eV), whose searches probably found different products. The other 2 weren't compared. RPBE has no dispersion term, so can put a state that dispersion binds, as it does a large adsorbed molecule, far too high. The methods' agreement is therefore also counted without it. A value “on a cluster” is a hybrid's on the slab, corrected to the named method on a cluster that is cut from it, and so isn't independent of that hybrid's."], "members": [{"member": "H₂O", "note": "It counts from an adsorbed form off the path, in which one gas lies 5.3 Å from the nearest of the surface's reacting atoms, and 0.20 eV of it in r²SCAN+rVV10 is only the rise from there to the path's start.", "r²SCAN+rVV10": 1.22, "CCSD(T) on a cluster": 1.51, "HSE06-D3(BJ)": 1.41, "rev-vdW-DF2": 1.25, "RPBE": 1.44, "ωB97M-V on a cluster": 1.4}, {"member": "none", "r²SCAN+rVV10": 1.66, "HSE06-D3(BJ)": 1.79, "rev-vdW-DF2": 1.57, "RPBE": 1.63}], "agreement": {"margin": 0.03, "all methods but CCSD(T) on a cluster and RPBE and ωB97M-V on a cluster": {"on_each_member's_sign": {"agree": 2, "disagree": 0}, "on_each_pair's_order": {"agree": 1, "disagree": 0}}, "all methods": {"on_each_member's_sign": {"agree": 2, "disagree": 0}, "on_each_pair's_order": {"agree": 1, "disagree": 0}}, "HSE06-D3(BJ) against r²SCAN+rVV10": {"on_each_member's_sign": {"agree": 2, "disagree": 0}, "on_each_pair's_order": {"agree": 1, "disagree": 0}, "mean_difference": 0.16, "mean_absolute_difference_as_percent_of_the_mean_size": 11.1, "mean_absolute_difference_in_changes_between_members_as_percent_of_their_mean_size": 13.6}, "rev-vdW-DF2 against r²SCAN+rVV10": {"on_each_member's_sign": {"agree": 2, "disagree": 0}, "on_each_pair's_order": {"agree": 1, "disagree": 0}, "mean_difference": -0.03, "mean_absolute_difference_as_percent_of_the_mean_size": 4.2, "mean_absolute_difference_in_changes_between_members_as_percent_of_their_mean_size": 27.3}, "RPBE against r²SCAN+rVV10": {"on_each_member's_sign": {"agree": 2, "disagree": 0}, "on_each_pair's_order": {"agree": 1, "disagree": 0}, "mean_difference": 0.095, "mean_absolute_difference_as_percent_of_the_mean_size": 8.7, "mean_absolute_difference_in_changes_between_members_as_percent_of_their_mean_size": 56.8}}}, {"quantity": "the largest rise on the whole way from the reactants to the products, any desorption included, in eV", "methods_and_checks": ["Plane-wave PAW DFT on slabs in VASP 6.6.1, with no zero-point terms. A learned potential proposed the structures, r²SCAN+rVV10 converged them, and any other method is a single point on those. Where 17 saddles from the same search were set against experiments, mostly for small molecules on silicon and metals, r²SCAN+rVV10's energy from the gas was off by 0.38 eV on average (70% of their mean size), and too low in 16. Against seven measured activation energies of eliminations from silanes, halodisilanes and germanes in the gas, r²SCAN+rVV10 with zero-point terms was off by 0.18 eV on average (8%), and missed our mark on the changes between like reactions (0.28 eV off, or about 100% of their mean size). On those molecules ωB97M-V (7%) and CCSD(T) (5%) met our marks. The highest step of one atom's removal didn't predict the measured activation energies of eight whole etches of Si and SiO₂, and missed our mark. Three of those, all by halogens or their atoms, had a stage for which no path to a stable product was found, and the other five were off by 0.8 eV on average (about 80%). These checks, and any counts of repeated searches, are from calculations in our DFT code, another code. The quickest 26 of 28 steps that were searched afresh in both codes had the same sort of outcome, though in one a search found only a part of the path. Their r²SCAN+rVV10 barriers and other energies differed by a mean 0.018 eV (under 2%), and by at most 0.05 eV but for two reaction energies (0.13 and 0.28 eV), whose searches probably found different products. The other 2 weren't compared. RPBE has no dispersion term, so can put a state that dispersion binds, as it does a large adsorbed molecule, far too high. The methods' agreement is therefore also counted without it. A value “on a cluster” is a hybrid's on the slab, corrected to the named method on a cluster that is cut from it, and so isn't independent of that hybrid's."], "members": [{"member": "H₂O", "note": "It counts from an adsorbed form off the path, in which one gas lies 5.3 Å from the nearest of the surface's reacting atoms, and 0.20 eV of it in r²SCAN+rVV10 is only the rise from there to the path's start.", "r²SCAN+rVV10": 1.22, "CCSD(T) on a cluster": 1.51, "HSE06-D3(BJ)": 1.41, "rev-vdW-DF2": 1.25, "RPBE": 1.44, "ωB97M-V on a cluster": 1.4}, {"member": "none", "r²SCAN+rVV10": 1.66, "HSE06-D3(BJ)": 1.79, "rev-vdW-DF2": 1.57, "RPBE": 1.63}], "agreement": {"margin": 0.03, "all methods but CCSD(T) on a cluster and RPBE and ωB97M-V on a cluster": {"on_each_member's_sign": {"agree": 2, "disagree": 0}, "on_each_pair's_order": {"agree": 1, "disagree": 0}}, "all methods": {"on_each_member's_sign": {"agree": 2, "disagree": 0}, "on_each_pair's_order": {"agree": 1, "disagree": 0}}, "HSE06-D3(BJ) against r²SCAN+rVV10": {"on_each_member's_sign": {"agree": 2, "disagree": 0}, "on_each_pair's_order": {"agree": 1, "disagree": 0}, "mean_difference": 0.16, "mean_absolute_difference_as_percent_of_the_mean_size": 11.1, "mean_absolute_difference_in_changes_between_members_as_percent_of_their_mean_size": 13.6}, "rev-vdW-DF2 against r²SCAN+rVV10": {"on_each_member's_sign": {"agree": 2, "disagree": 0}, "on_each_pair's_order": {"agree": 1, "disagree": 0}, "mean_difference": -0.03, "mean_absolute_difference_as_percent_of_the_mean_size": 4.2, "mean_absolute_difference_in_changes_between_members_as_percent_of_their_mean_size": 27.3}, "RPBE against r²SCAN+rVV10": {"on_each_member's_sign": {"agree": 2, "disagree": 0}, "on_each_pair's_order": {"agree": 1, "disagree": 0}, "mean_difference": 0.095, "mean_absolute_difference_as_percent_of_the_mean_size": 8.7, "mean_absolute_difference_in_changes_between_members_as_percent_of_their_mean_size": 56.8}}}, {"quantity": "the saddle's energy from the gas, in eV", "methods_and_checks": ["Plane-wave PAW DFT on slabs in VASP 6.6.1, with no zero-point terms. A learned potential proposed the structures, r²SCAN+rVV10 converged them, and any other method is a single point on those. Where 17 saddles from the same search were set against experiments, mostly for small molecules on silicon and metals, r²SCAN+rVV10's energy from the gas was off by 0.38 eV on average (70% of their mean size), and too low in 16. Against seven measured activation energies of eliminations from silanes, halodisilanes and germanes in the gas, r²SCAN+rVV10 with zero-point terms was off by 0.18 eV on average (8%), and missed our mark on the changes between like reactions (0.28 eV off, or about 100% of their mean size). On those molecules ωB97M-V (7%) and CCSD(T) (5%) met our marks. The highest step of one atom's removal didn't predict the measured activation energies of eight whole etches of Si and SiO₂, and missed our mark. Three of those, all by halogens or their atoms, had a stage for which no path to a stable product was found, and the other five were off by 0.8 eV on average (about 80%). These checks, and any counts of repeated searches, are from calculations in our DFT code, another code. The quickest 26 of 28 steps that were searched afresh in both codes had the same sort of outcome, though in one a search found only a part of the path. Their r²SCAN+rVV10 barriers and other energies differed by a mean 0.018 eV (under 2%), and by at most 0.05 eV but for two reaction energies (0.13 and 0.28 eV), whose searches probably found different products. The other 2 weren't compared. RPBE has no dispersion term, so can put a state that dispersion binds, as it does a large adsorbed molecule, far too high. The methods' agreement is therefore also counted without it. A value “on a cluster” is a hybrid's on the slab, corrected to the named method on a cluster that is cut from it, and so isn't independent of that hybrid's."], "members": [{"member": "H₂O", "r²SCAN+rVV10": -0.19, "CCSD(T) on a cluster": 0.31, "HSE06-D3(BJ)": 0.09, "rev-vdW-DF2": -0.07, "RPBE": 0.67, "ωB97M-V on a cluster": 0.15}, {"member": "none", "r²SCAN+rVV10": 0.89, "CCSD(T) on a cluster": 1.26, "HSE06-D3(BJ)": 1.07, "rev-vdW-DF2": 0.87, "RPBE": 1.19, "ωB97M-V on a cluster": 1.11}], "agreement": {"margin": 0.03, "all methods but CCSD(T) on a cluster and RPBE and ωB97M-V on a cluster": {"on_each_member's_sign": {"agree": 1, "disagree": 1}, "on_each_pair's_order": {"agree": 1, "disagree": 0}}, "all methods": {"on_each_member's_sign": {"agree": 1, "disagree": 1}, "on_each_pair's_order": {"agree": 1, "disagree": 0}}, "HSE06-D3(BJ) against r²SCAN+rVV10": {"on_each_member's_sign": {"agree": 1, "disagree": 1}, "on_each_pair's_order": {"agree": 1, "disagree": 0}, "mean_difference": 0.23, "mean_absolute_difference_as_percent_of_the_mean_size": 42.6, "mean_absolute_difference_in_changes_between_members_as_percent_of_their_mean_size": 9.3}, "rev-vdW-DF2 against r²SCAN+rVV10": {"on_each_member's_sign": {"agree": 2, "disagree": 0}, "on_each_pair's_order": {"agree": 1, "disagree": 0}, "mean_difference": 0.05, "mean_absolute_difference_as_percent_of_the_mean_size": 13.0, "mean_absolute_difference_in_changes_between_members_as_percent_of_their_mean_size": 13.0}, "CCSD(T) on a cluster against r²SCAN+rVV10": {"on_each_member's_sign": {"agree": 1, "disagree": 1}, "on_each_pair's_order": {"agree": 1, "disagree": 0}, "mean_difference": 0.435, "mean_absolute_difference_as_percent_of_the_mean_size": 80.6, "mean_absolute_difference_in_changes_between_members_as_percent_of_their_mean_size": 12.0}, "RPBE against r²SCAN+rVV10": {"on_each_member's_sign": {"agree": 1, "disagree": 1}, "on_each_pair's_order": {"agree": 1, "disagree": 0}, "mean_difference": 0.58, "mean_absolute_difference_as_percent_of_the_mean_size": 107.4, "mean_absolute_difference_in_changes_between_members_as_percent_of_their_mean_size": 51.9}, "ωB97M-V on a cluster against r²SCAN+rVV10": {"on_each_member's_sign": {"agree": 1, "disagree": 1}, "on_each_pair's_order": {"agree": 1, "disagree": 0}, "mean_difference": 0.28, "mean_absolute_difference_as_percent_of_the_mean_size": 51.9, "mean_absolute_difference_in_changes_between_members_as_percent_of_their_mean_size": 11.1}}}, {"quantity": "the adsorption energy, in eV", "methods_and_checks": ["Plane-wave PAW DFT on slabs in VASP 6.6.1, with no zero-point terms. A learned potential proposed the structures, r²SCAN+rVV10 converged them, and any other method is a single point on those. Where 17 saddles from the same search were set against experiments, mostly for small molecules on silicon and metals, r²SCAN+rVV10's energy from the gas was off by 0.38 eV on average (70% of their mean size), and too low in 16. Against seven measured activation energies of eliminations from silanes, halodisilanes and germanes in the gas, r²SCAN+rVV10 with zero-point terms was off by 0.18 eV on average (8%), and missed our mark on the changes between like reactions (0.28 eV off, or about 100% of their mean size). On those molecules ωB97M-V (7%) and CCSD(T) (5%) met our marks. The highest step of one atom's removal didn't predict the measured activation energies of eight whole etches of Si and SiO₂, and missed our mark. Three of those, all by halogens or their atoms, had a stage for which no path to a stable product was found, and the other five were off by 0.8 eV on average (about 80%). These checks, and any counts of repeated searches, are from calculations in our DFT code, another code. The quickest 26 of 28 steps that were searched afresh in both codes had the same sort of outcome, though in one a search found only a part of the path. Their r²SCAN+rVV10 barriers and other energies differed by a mean 0.018 eV (under 2%), and by at most 0.05 eV but for two reaction energies (0.13 and 0.28 eV), whose searches probably found different products. The other 2 weren't compared. RPBE has no dispersion term, so can put a state that dispersion binds, as it does a large adsorbed molecule, far too high. The methods' agreement is therefore also counted without it. A value “on a cluster” is a hybrid's on the slab, corrected to the named method on a cluster that is cut from it, and so isn't independent of that hybrid's."], "members": [{"member": "H₂O", "r²SCAN+rVV10": -1.41, "CCSD(T) on a cluster": -1.19, "HSE06-D3(BJ)": -1.32, "rev-vdW-DF2": -1.31, "RPBE": -0.77, "ωB97M-V on a cluster": -1.25}, {"member": "none", "r²SCAN+rVV10": -0.77, "HSE06-D3(BJ)": -0.72, "rev-vdW-DF2": -0.7, "RPBE": -0.45}], "agreement": {"margin": 0.03, "all methods but CCSD(T) on a cluster and RPBE and ωB97M-V on a cluster": {"on_each_member's_sign": {"agree": 2, "disagree": 0}, "on_each_pair's_order": {"agree": 1, "disagree": 0}}, "all methods": {"on_each_member's_sign": {"agree": 2, "disagree": 0}, "on_each_pair's_order": {"agree": 1, "disagree": 0}}, "HSE06-D3(BJ) against r²SCAN+rVV10": {"on_each_member's_sign": {"agree": 2, "disagree": 0}, "on_each_pair's_order": {"agree": 1, "disagree": 0}, "mean_difference": 0.07, "mean_absolute_difference_as_percent_of_the_mean_size": 6.4, "mean_absolute_difference_in_changes_between_members_as_percent_of_their_mean_size": 6.2}, "rev-vdW-DF2 against r²SCAN+rVV10": {"on_each_member's_sign": {"agree": 2, "disagree": 0}, "on_each_pair's_order": {"agree": 1, "disagree": 0}, "mean_difference": 0.085, "mean_absolute_difference_as_percent_of_the_mean_size": 7.8, "mean_absolute_difference_in_changes_between_members_as_percent_of_their_mean_size": 4.7}, "RPBE against r²SCAN+rVV10": {"on_each_member's_sign": {"agree": 2, "disagree": 0}, "on_each_pair's_order": {"agree": 1, "disagree": 0}, "mean_difference": 0.48, "mean_absolute_difference_as_percent_of_the_mean_size": 44.0, "mean_absolute_difference_in_changes_between_members_as_percent_of_their_mean_size": 50.0}}}, {"quantity": "the reaction energy, in eV", "methods_and_checks": ["Plane-wave PAW DFT on slabs in VASP 6.6.1, with no zero-point terms. A learned potential proposed the structures, r²SCAN+rVV10 converged them, and any other method is a single point on those. Where 17 saddles from the same search were set against experiments, mostly for small molecules on silicon and metals, r²SCAN+rVV10's energy from the gas was off by 0.38 eV on average (70% of their mean size), and too low in 16. Against seven measured activation energies of eliminations from silanes, halodisilanes and germanes in the gas, r²SCAN+rVV10 with zero-point terms was off by 0.18 eV on average (8%), and missed our mark on the changes between like reactions (0.28 eV off, or about 100% of their mean size). On those molecules ωB97M-V (7%) and CCSD(T) (5%) met our marks. The highest step of one atom's removal didn't predict the measured activation energies of eight whole etches of Si and SiO₂, and missed our mark. Three of those, all by halogens or their atoms, had a stage for which no path to a stable product was found, and the other five were off by 0.8 eV on average (about 80%). These checks, and any counts of repeated searches, are from calculations in our DFT code, another code. The quickest 26 of 28 steps that were searched afresh in both codes had the same sort of outcome, though in one a search found only a part of the path. Their r²SCAN+rVV10 barriers and other energies differed by a mean 0.018 eV (under 2%), and by at most 0.05 eV but for two reaction energies (0.13 and 0.28 eV), whose searches probably found different products. The other 2 weren't compared. RPBE has no dispersion term, so can put a state that dispersion binds, as it does a large adsorbed molecule, far too high. The methods' agreement is therefore also counted without it. A value “on a cluster” is a hybrid's on the slab, corrected to the named method on a cluster that is cut from it, and so isn't independent of that hybrid's. A relay comes back unchanged, so it can't change this energy. Any differences here only show which forms of the surface and the product each case's search found."], "members": [{"member": "H₂O", "note": "It's to the lowest product found. The path's own is -0.76 eV in r²SCAN+rVV10.", "r²SCAN+rVV10": -0.84, "HSE06-D3(BJ)": -0.68, "rev-vdW-DF2": -0.72, "RPBE": -0.95}, {"member": "none", "note": "It's to the lowest product found. The path's own is -0.74 eV in r²SCAN+rVV10.", "r²SCAN+rVV10": -0.84, "HSE06-D3(BJ)": -0.68, "rev-vdW-DF2": -0.72, "RPBE": -0.95}], "agreement": {"margin": 0.03, "all methods but RPBE": {"on_each_member's_sign": {"agree": 2, "disagree": 0}, "on_each_pair's_order": {"agree": 0, "disagree": 0, "too_close_to_tell": 1}}, "all methods": {"on_each_member's_sign": {"agree": 2, "disagree": 0}, "on_each_pair's_order": {"agree": 0, "disagree": 0, "too_close_to_tell": 1}}, "HSE06-D3(BJ) against r²SCAN+rVV10": {"on_each_member's_sign": {"agree": 2, "disagree": 0}, "on_each_pair's_order": {"agree": 0, "disagree": 0, "too_close_to_tell": 1}, "mean_difference": 0.16, "mean_absolute_difference_as_percent_of_the_mean_size": 19.0, "mean_absolute_difference_in_changes_between_members_as_percent_of_their_mean_size": null}, "rev-vdW-DF2 against r²SCAN+rVV10": {"on_each_member's_sign": {"agree": 2, "disagree": 0}, "on_each_pair's_order": {"agree": 0, "disagree": 0, "too_close_to_tell": 1}, "mean_difference": 0.12, "mean_absolute_difference_as_percent_of_the_mean_size": 14.3, "mean_absolute_difference_in_changes_between_members_as_percent_of_their_mean_size": null}, "RPBE against r²SCAN+rVV10": {"on_each_member's_sign": {"agree": 2, "disagree": 0}, "on_each_pair's_order": {"agree": 0, "disagree": 0, "too_close_to_tell": 1}, "mean_difference": -0.11, "mean_absolute_difference_as_percent_of_the_mean_size": 13.1, "mean_absolute_difference_in_changes_between_members_as_percent_of_their_mean_size": null}}}]}